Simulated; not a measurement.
{"formula": "MgMn2O4", "space_group": "Imma", "property": "Bader charges", "method": {"name": "r²SCAN+U (U = 1.7 eV on Mn), with Bader's analysis of the density", "program": "our DFT code", "known_error": "In our tests on over 100 crystals, our DFT code's and VASP's mean charges of an element differed by 0.01 e in the median, and by about 0.3 e at most, in perchlorates, where our DFT code's match a calculation with all the electrons."}, "notes": ["Sites are numbered by element in the order of the structure's list, and are given only where an element's atoms differ by 0.05 e or more.", "A Bader charge is not an oxidation state: in a salt it's usually smaller, and in an alloy it also counts how the atoms share the space.", "Our own script averages the atoms' charges, and gives any maximum of the density on a bond between two like atoms of a non-metal or metalloid to those atoms.", "The remaining notes are on the crystal's structure and ground state.", "In our tests on oxides, the gap in r²SCAN with a U missed measured ones by 0.5 eV on average, and was about as often too wide as too narrow.", "r²SCAN+U can choose the wrong magnetic order, or give one to a crystal that really has none."], "structure": {"cell": {"a": 5.894, "b": 5.953, "c": 8.483}, "sites": [["Mg", "4a", 0, 0, 0], ["Mn", "4c", 0.25, 0.25, 0.25], ["Mn", "4e", 0, 0.25, 0.613], ["O", "8h", 0, 0.0331, 0.247], ["O", "8i", 0.2324, 0.25, 0.0286]], "relaxed_in": "r²SCAN+U (U = 1.7 eV on Mn)", "starting_structure": "a calculated one from the Alexandria database"}, "values": {"mean_charges_e": {"Mg": 1.75, "Mn": 1.76, "O": -1.32}, "charges_of_unlike_sites_e": {"Mn1": 1.98, "Mn2": 1.53, "O1": -1.25, "O2": -1.38}, "mean_basin_volumes_Å3": {"Mg": 4.5, "Mn": 9.2, "O": 12.9}}, "ground_state": {"method": "r²SCAN+U", "program": "our DFT code", "energy_above_hull_meV_per_atom": 28, "magnetic_order": "antiferromagnetic"}, "notes_on_the_results": {"notes": ["The remaining notes are on the crystal's structure and ground state.", "The crystal lies 28 meV per atom above another structure of this formula, a measured one (COD 1528844) in space group I4_1/amd."]}, "run_times": {"this_property": ["Our DFT code, r²SCAN+U single point with Bader charges (28 atoms, 150 k-points, spin-polarised): 78 s on 16 vCPUs (AMD EPYC)."]}}